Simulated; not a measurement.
{"formula": "CdAl4Sb4S", "space_group": "R3m", "property": "point defect", "of": {"defect": "Mg on Al's site", "site": ["Al", "3a", 0, 0, 0.3936]}, "method": {"name": "HSE06 supercell at one k-point, with the atoms held where r²SCAN+rVV10 left them after a search in PBEsol, and corrected for its size", "program": "VASP 6.6.1, with our DFT code for the band gap and the permittivities, and pydefect 0.10.1 for the correction", "known_error": "Only two deep acceptors' levels were checked, which were 0.06 and 0.13 eV deeper than measured; it binds localised holes less deeply than our study in r²SCAN, by up to 2 eV in the widest gaps."}, "notes": ["Only the nearest neighbours are listed, so longer bonds may be left out.", "A shallow level's depth isn't the hybrid's own, since the model takes its mass and permittivity from the study in r²SCAN.", "The remaining notes are on the crystal's structure and ground state.", "Without spin–orbit coupling, a narrow gap in r²SCAN+rVV10 of a compound of Sb, Te, Hg or Tl can be too wide as well as too narrow.", "With spin–orbit coupling a gap in r²SCAN+rVV10 is usually too narrow, so it needn't be nearer the real one than the gap without."], "values": {"host_band_gap_eV": 1.34, "stable_charges": [0, -1], "further_charges_may_be_stable": true, "transition_levels": [{"charges": "0/-1", "above_valence_band_eV": 0.05, "below_conduction_band_eV": 1.29, "kind": "shallow acceptor"}]}, "structure": {"cell": {"a": 4.325, "c": 52.529}, "sites": [["Cd", "3a", 0, 0, 0], ["Al", "3a", 0, 0, 0.1961], ["Al", "3a", 0, 0, 0.3936], ["Al", "3a", 0, 0, 0.5973], ["Al", "3a", 0, 0, 0.7948], ["Sb", "3a", 0, 0, 0.1452], ["Sb", "3a", 0, 0, 0.5465], ["Sb", "3a", 0, 0, 0.744], ["Sb", "3a", 0, 0, 0.9475], ["S", "3a", 0, 0, 0.3504]], "relaxed_in": "r²SCAN+rVV10", "starting_structure": "a calculated one, made by putting other elements into a structure from the Materials Project or the Crystallography Open Database and relaxing it with the learned potential PET-OMat"}, "ground_state": {"method": "r²SCAN+rVV10", "program": "our DFT code", "energy_above_hull_meV_per_atom": 16, "magnetic_order": "none"}, "notes_on_the_results": {"notes": ["Charges from +1 to −1 were calculated, in a supercell of 70 atoms whose images lie 11.4 Å apart. There, at one mean-value k-point, away from Γ, VASP relaxed ten defect structures with PBEsol, and then, with r²SCAN+rVV10, the best at each charge that the defect held. A relaxation stops, often at its first step in the second functional, once it is predicted to gain under 4 meV more in the first or 8 meV in the second, and that gain is counted. One that runs out of steps may have up to 50 meV left. The size correction (after Kumagai and Oba) uses a static permittivity of 11.3. Of three sites it is on the one that is lowest at a charge of −1, by 0.08 and 0.28 eV in PBEsol. Its other charges were started only there, and on another site its levels may differ. Of the four sites that Al has, only three were calculated.", "VASP then ran HSE06 on two of the defect's structures and on the perfect cell, with the atoms held. Those are the states that were stable in r²SCAN or might become so, and the hybrid hasn't tested any other charge. The valence-band top is the perfect cell's highest level, moved by r²SCAN's step from its k-point to the true top, and the gap of 1.3 eV is HSE06's by our DFT code. These values leave out spin–orbit coupling, which narrows the ground state's gap by 0.20 eV.", "As the Fermi level rises through the gap, the defect's charge goes from 0 to −1. (0/−1) is shallow: no deeper state of its hole was found, and a hydrogen-like model with a calculated band mass of 0.48 free-electron masses binds it by roughly 0.051 eV. No positive state was found to be stable in the gap (but no starting structure put a second hole into the first one's distortion).", "Counting from the valence-band top, the study from r²SCAN+rVV10's energies, in the same gap, has (0/−1) at 0.10 eV. That study's energy at a charge of 0 isn't plain r²SCAN's, whose self-interaction tends to spread a carrier. The trapped hole's energy is taken from its orbital, as calculated in the same structure without that carrier.", "At a charge of −1, it has 1 S at 2.38 Å and 3 Sb at 2.74 Å, where Al had 1 S at 2.27 Å and 3 Sb at 2.65 Å."]}, "run_times": {"this_property": ["Our DFT code, r²SCAN single point, 2 runs (10 atoms): 10 s (49 k-points) and 15 s (169 k-points) on 4 vCPUs (AMD EPYC).", "Our DFT code, r²SCAN single point with band energies, 2 runs (10 atoms, 49 k-points): 8 s (bands at 3 k-points) and 13 s (bands at 28 k-points) on 4 vCPUs (AMD EPYC).", "Our DFT code, HSE06 single point (10 atoms, 64 k-points): 55 s on 16 vCPUs (Intel Xeon).", "Our DFT code, r²SCAN single point with band energies (10 atoms, 100 k-points, bands at 4 k-points): 16 s on 4 vCPUs (Intel Xeon Platinum 8124M).", "Our DFT code, r²SCAN DFPT Γ-point phonons, permittivity and Born charges with their ground state (10 atoms, 100 k-points, 200-point k-mesh for the density and further k-points of its own for the field's response): 5.7 min on 4 vCPUs (Intel Xeon 6975P-C).", "pydefect, finite-size charge corrections, 13 runs: 2 to 5 s each on 4 vCPUs (Intel Xeon), summing to 41 s.", "Its runs, timed or not, include those on the perfect crystal, and the semilocal search for the defect's structures."]}}